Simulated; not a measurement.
{"material": "Pm-3m FeRh(110) on F-43m TiNiSn(110)", "family": "metals on semiconductors and insulators", "design": {"substrate": "TiNiSn", "film": "FeRh", "fit": 1}, "method": "One abrupt interface between two stoichiometric slabs in vacuum, at 0 K, with the film strained to the substrate. Indices are on the axes of each space group's standard setting. Each crystal was relaxed beforehand in r²SCAN+rVV10 in VASP. The learned potential PET-MAD ranked its faces and endings, and with D3 chose the arrangement, and but for magnetic metals and some other magnets set the film's thinning and inner displacements and each slab's far face, which DFT holds as they are. r²SCAN+rVV10 in our DFT code (PAW, 480 eV, dipole correction) relaxed up to 6 Å on each side of the interface, and the same atoms of each slab alone, for up to three pairs of endings. The values are those of the pair with the highest work of separation less the cost of its two cuts, which is the potential's less what the bare slabs gain in DFT. Band edges are those of the unstrained bulk crystals in HSE06, plus any spin–orbit shift from r²SCAN in VASP, lined up by the atoms' potentials in each slab's middle, and followed to the interface along any field there.", "check_against_measurements": {"summary": "The barriers were compared with published measurements on 249 pairs, whatever face was measured and with a pair's two barriers related by its measured gap, and were 0.45 eV off for electrons and 0.53 for holes (root mean square), with the largest misses on wide gaps. Their differences between two substrates under one metal beat predicting none, though for electrons only narrowly without the gaps of over 5 eV, but those between two metals on one substrate didn't: they were 0.44 eV off against 0.38, though 70% of those measured at 0.2 eV or more had the right sign. The works were compared with those of 62 pairs, mostly from liquid drops on ceramics or glass and then raised by 28% (the median by which the solid metals' calculated surface energies exceed their liquids' measured surface tensions), and were 0.76 J/m² too high on average, most of all on nitrides, SiC and diamond, and their differences were worse than predicting none (1.04 against 0.54 J/m²). The dipole is unchecked. Where two metals' barriers were calculated to differ by 0.65 eV or more, the measured difference was typically a third of that, so a ranking of metals is the calculation's, and may not hold in real contacts. The 25 electron barriers that were calculated at 0.6 eV or less, with 1.5 eV or more for holes, were 0.5 eV too low on average. About a fifth of the library was added after this comparison: most of its magnets, ordered alloys and semimetals, every crystal of over 24 atoms, and those with Pr, Nd or a noble gas. Eleven electron barriers with those metals, seven of them Cr's, were then 0.77 eV off, or 0.43 without Cr on BN, which was 2.2 eV too low. Three more were stopped unfinished.", "properties": {"electron barrier": {"bar": "missed, with an error in a change of substrate of 0.63 eV, against a bar of 0.40 and 1.31 for predicting no change", "least_change_taken_as_resolved": "0.65 eV"}, "hole barrier": {"bar": "missed, with an error in a change of substrate of 0.80 eV, against a bar of 0.40 and 1.71 for predicting no change", "least_change_taken_as_resolved": "0.8 eV"}}, "failed": {"a barrier's change between two metals on one substrate": "an error of 0.44 eV, against a bar of 0.40 and 0.38 for predicting no change", "work of separation": "an error in a change of 1.04 J/m², against a bar of 0.45 and 0.54 for predicting no change"}}, "known_limit": "Against measurements of liquid metals on crystals with a gap, this method's works of separation did worse than predicting no change. They are those of ideal, clean faces, and can be many times the measured ones, above all on diamond, SiC and nitrides. Our DFT code often warns that a k-mesh, which is shifted off Γ, lacks the crystal's symmetry. For 107 bulk crystals with that warning, the HSE06 gaps were within 0.1 eV of VASP's. Its effect on the slabs is untested.", "warnings": ["r²SCAN often makes a magnetic metal's moments too large, as it may FeRh's.", "Nothing tests how far the two crystals would react in time, or whether this interface could be grown. Other faces, endings or oxygen contents can give very different values."], "caution": "Some of these results are doubtful; see the notes after them.", "substrate": {"formula": "TiNiSn", "space_group": "F-43m", "lattice_lengths_A": [5.893, 5.893, 5.893], "face": "(110)", "cells_in_the_ending": 1, "outer_planes_before_relaxing": "TiNiSn, TiNiSn at 2.1 Å", "on_the_relaxed_bare_face": "each element's outermost atom lies at a depth of 0.0 Å for Sn, 0.3 Å for Ti and 0.3 Å for Ni", "hse06_gap_eV": 0.6, "r2scan_rvv10_gap_without_spin_orbit_coupling_eV": 0.54, "spin_orbit_coupling_included": true, "bare_ionisation_energy_eV": 4.86, "bare_electron_affinity_eV": 4.27}, "film": {"formula": "FeRh", "space_group": "Pm-3m", "lattice_lengths_A": [2.984, 2.984, 2.984], "face": "(110)", "cells_in_the_ending": 1, "outer_planes_before_relaxing": "FeRh, FeRh at 2.1 Å", "on_the_relaxed_bare_face": "each element's outermost atom lies at a depth of 0.0 Å for Fe and 0.2 Å for Rh", "note": "The lattice lengths are the unstrained crystal's, and the bare levels the strained film's.", "bare_work_function_eV": 4.93}, "fit": "2 cells of FeRh(110) on 1 of TiNiSn(110), with [1-10] along [1-10], in 24.6 Å² and 57 atoms; the film is strained by −1.3% and −1.3% in the plane and +1.4% along its normal", "values": {"electron_barrier_eV": -0.03, "hole_barrier_eV": 0.63, "work_of_separation_J_per_m2": 4.09, "shortest_distance_across_A": 2.47, "interface_dipole_eV": 0.7}, "standard_errors": {"electron_barrier_eV": 0.2, "hole_barrier_eV": 0.2, "interface_dipole_eV": 0.2}, "definitions": {"electron_barrier_eV": "The substrate's conduction edge less the Fermi level.", "hole_barrier_eV": "The Fermi level less the substrate's valence edge.", "work_of_separation_J_per_m2": "The energy to part the interface into two relaxed slabs, with the film still strained.", "shortest_distance_across_A": "The shortest distance between an atom of the substrate and one of the film.", "interface_dipole_eV": "How far joining raises the film's levels against the substrate's, from where a common vacuum level puts them.", "standard_errors": "Rough allowances for tied endings, a field in a slab, charge in r²SCAN's bands or a semimetal's gap on the k-mesh. They aren't statistical, and leave out the method's own error."}, "search": ["the learned potential PET-MAD, with D3's dispersion, relaxed 32 placings, and has a work of separation of 4.09 J/m² for this one", "TiNiSn ends, before relaxing and in one cell of its face, in TiNiSn, TiNiSn at 2.1 Å", "FeRh ends, before relaxing and in one cell of its face, in FeRh, FeRh at 2.1 Å", "the potential has no spin, and was given V in place of Fe", "in the search, magnetic FeRh kept its bulk's structure throughout"], "other_endings": [], "bonding": "shortest distance across 2.47 Å (Fe–Ni, the film's atom first); contacts within 1.17 times their covalent radii and 0.7 Å of both atoms' shortest: Fe–Ni 8.1 per nm² at 2.47–2.51 Å, Rh–Ti 8.1 per nm² at 2.61–2.64 Å, Rh–Sn 8.1 per nm² at 2.71–2.72 Å, Rh–Ni 8.1 per nm² at 2.94 Å, Fe–Ti 8.1 per nm² at 2.96 Å, Fe–Sn 8.1 per nm² at 3.00 Å", "magnetism": ["bulk FeRh is ferromagnetic, with 3.4 µB on Fe and 1.1 µB on Rh and 4.4 µB for each formula unit, which came lowest from 4 collinear starts in VASP's r²SCAN before it was relaxed, by 55 meV for each magnetic atom; longer and non-collinear orders weren't tried, and the real crystal's may differ", "in our DFT code's spheres, which differ from VASP's, its magnetic atoms nearest the interface have 3.4 µB on Fe, against 3.4 µB on Fe at the bare face; inside the slab they have 3.4 µB on Fe", "with spins started as in the bulk, the joined cell has 52.5 µB, and its parts 52.3"], "moments_of_the_structures_atoms_bohr_magnetons": [0.0, -0.0, -0.0, -0.0, -0.0, -0.0, -0.0, -0.0, -0.0, 0.0, 0.0, 0.0, 0.0, 0.0, 0.0, -0.0, 0.0, -0.0, 0.0, 0.0, 0.0, -0.0, 0.0, -0.0, -0.01, 0.0, -0.0, 0.1, 0.03, -0.0, -0.0, 0.38, 0.02, 3.44, 1.01, 3.43, 1.09, 3.41, 1.1, 3.41, 1.1, 3.41, 1.08, 3.38, 0.87, 3.44, 1.01, 3.43, 1.09, 3.42, 1.1, 3.41, 1.11, 3.39, 1.08, 3.35, 0.81], "structure": {"cell_A": [[4.167, 0.0, 0.0], [0.0, 5.893, 0.0], [0.0, 0.0, 48.0]], "symbols": "Ti Ni Sn Ti Ni Sn Ti Ni Sn Ti Ni Sn Ti Ni Sn Ti Ni Sn Ti Ni Sn Ti Ni Sn Ti Ni Sn Ti Ni Sn Ti Ni Sn Fe Rh Fe Rh Fe Rh Fe Rh Fe Rh Fe Rh Fe Rh Fe Rh Fe Rh Fe Rh Fe Rh Fe Rh", "substrate_atoms": 33, "positions_from_the_learned_potential_A": [[0.0, 5.79, 7.38], [2.08, 4.35, 7.37], [0.0, 2.87, 7.1], [2.09, 2.94, 9.29], [0.0, 1.46, 9.32], [2.08, 0.01, 9.36], [0.0, 0.0, 11.42], [2.08, 4.42, 11.41], [4.17, 2.95, 11.39], [2.08, 2.95, 13.48], [0.0, 1.47, 13.48], [2.08, 0.0, 13.48], [0.0, 0.0, 15.56], [2.08, 4.42, 15.56], [0.0, 2.95, 15.56], [2.08, 2.95, 17.65], [0.0, 1.47, 17.65], [2.08, 0.0, 17.65], [0.0, 0.0, 19.73], [2.08, 4.42, 19.73], [0.0, 2.95, 19.73], [2.08, 2.95, 21.81], [0.0, 1.47, 21.81], [2.08, 0.0, 21.81], [0.0, 0.01, 23.9], [2.08, 4.43, 23.9], [4.16, 2.96, 23.87], [2.08, 2.95, 25.93], [0.0, 1.47, 25.94], [2.09, 5.88, 26.0], [0.01, 0.08, 28.03], [2.08, 4.49, 28.19], [4.16, 2.98, 27.94], [0.01, 3.01, 40.9], [2.09, 4.49, 40.9], [2.09, 3.01, 38.77], [0.01, 4.49, 38.77], [0.01, 3.01, 36.63], [2.09, 4.49, 36.63], [2.09, 3.01, 34.49], [0.01, 4.49, 34.49], [0.01, 3.01, 32.35], [2.09, 4.49, 32.35], [2.09, 3.01, 30.21], [0.01, 4.49, 30.21], [0.01, 0.07, 40.9], [2.09, 1.54, 40.9], [2.09, 0.07, 38.77], [0.01, 1.54, 38.77], [0.01, 0.07, 36.63], [2.09, 1.54, 36.63], [2.09, 0.07, 34.49], [0.01, 1.54, 34.49], [0.01, 0.07, 32.35], [2.09, 1.54, 32.35], [2.09, 0.07, 30.21], [0.01, 1.54, 30.21]], "relaxed_positions_A": [[0.0, 5.79, 7.38], [2.08, 4.35, 7.37], [0.0, 2.87, 7.1], [2.09, 2.94, 9.29], [0.0, 1.46, 9.32], [2.08, 0.01, 9.36], [0.0, 0.0, 11.42], [2.08, 4.42, 11.41], [4.17, 2.95, 11.39], [2.08, 2.95, 13.48], [0.0, 1.47, 13.48], [2.08, 0.0, 13.48], [0.0, 0.0, 15.56], [2.08, 4.42, 15.56], [0.0, 2.95, 15.56], [2.08, 2.95, 17.65], [0.0, 1.47, 17.65], [2.08, 0.0, 17.65], [0.0, 0.0, 19.73], [2.08, 4.42, 19.73], [0.0, 2.95, 19.73], [2.08, 2.95, 21.81], [0.0, 1.47, 21.81], [2.08, 0.0, 21.81], [0.0, 0.01, 23.9], [2.08, 4.43, 23.91], [4.17, 2.96, 23.88], [2.08, 2.95, 25.95], [0.0, 1.47, 25.95], [2.09, 5.89, 26.0], [0.0, 0.07, 28.06], [2.08, 4.51, 28.18], [4.17, 2.97, 27.99], [0.01, 2.99, 40.89], [2.1, 4.46, 40.89], [2.1, 2.99, 38.75], [0.01, 4.46, 38.75], [0.01, 2.99, 36.61], [2.1, 4.46, 36.61], [2.09, 2.99, 34.47], [0.01, 4.46, 34.48], [0.0, 2.99, 32.37], [2.09, 4.46, 32.32], [2.09, 2.95, 30.14], [0.0, 4.48, 30.25], [0.01, 0.04, 40.89], [2.1, 1.52, 40.89], [2.1, 0.04, 38.75], [0.01, 1.52, 38.75], [0.01, 0.04, 36.61], [2.1, 1.52, 36.61], [2.09, 0.04, 34.47], [0.01, 1.51, 34.48], [0.01, 0.04, 32.36], [2.09, 1.52, 32.34], [2.09, 0.08, 30.17], [0.0, 1.49, 30.25]], "largest_force_eV_per_A": 0.078}, "notes_on_the_results": {"warnings": ["Alone, the slab of TiNiSn has states deep in its gap, as a face that isn't fully reconstructed does. Its bare levels, the dipole and the work may therefore be far from a real surface's, and so may the line-up where the crystals hardly bond.", "The Fermi level has reached r²SCAN's own conduction band, whose carriers hold it back, so the barriers are less sure. The edges are read just behind the relaxed atoms.", "A negative barrier's size isn't reliable, since the edges were corrected after the charge had settled, and the k-mesh misses the band's extremum. It means that there is little or no barrier, and that the other is about the gap.", "Real FeRh is ferromagnetic only above about 370 K, and an antiferromagnet below that (Barton et al., Sci. Rep. 7, 44397)."]}, "run_times": ["structure search with the learned potential PET-MAD and D3 (57 atoms): 91 s on 16 vCPUs (AMD EPYC).", "r²SCAN+rVV10 potentials and edges of a bulk crystal in our DFT code (3 atoms): 7 s on 16 vCPUs (AMD EPYC).", "HSE06 band edges of a bulk crystal in our DFT code (3 atoms): 9 s on 16 vCPUs (Intel Xeon).", "r²SCAN+rVV10 relaxation of a slab in our DFT code (57 atoms): 3,628 s on 16 vCPUs (AMD EPYC).", "r²SCAN+rVV10 single point of a slab in our DFT code (57 atoms): 4,731 s on 60 vCPUs (Intel Xeon).", "r²SCAN+rVV10 relaxation of a slab in our DFT code, 2 runs (24 to 33 atoms): 48 s each on 16 vCPUs (AMD EPYC).", "r²SCAN+rVV10 single point of a slab in our DFT code, 2 runs (24 to 33 atoms): 39 to 55 s each on 16 vCPUs (AMD EPYC, Intel Xeon)."]}